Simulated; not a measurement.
{"formula": "Ca2Mg5Si8O22(OH)2", "space_group": "C2/m", "property": "relaxed structure and ground state", "method": {"name": "LDA", "program": "dft", "in_general": "The crystal is relaxed with density functional theory in a plane-wave PAW code, using LDA, the local density approximation, with spin. DFT starts from a learned potential's guess (PET-MAD or PET-OMat) where that lies near the starting structure, and from the starting structure too where the guess goes far. A few collinear magnetic orders are tried wherever a moment survives, and the relaxation keeps the starting symmetry unless such an order lowers it. All this is at 0 K, for perfectly ordered crystals, without zero-point energy, spin–orbit coupling, a Hubbard U or long-range dispersion forces.", "caveats": ["Its PAW files were made for PBE, and in tests two programs' LDA formation energies typically differed by 0.01 eV per atom, and by 0.02 in oxides."]}, "structure": {"cell": {"a": 9.706, "b": 17.825, "c": 5.232, "beta": 104.92}, "sites": [["Ca", "4g", 0, 0.2771, 0], ["Mg", "2c", 0, 0, 0.5], ["Mg", "4g", 0, 0.0873, 0], ["Mg", "4h", 0, 0.1752, 0.5], ["H", "4i", 0.2148, 0, 0.2694], ["Si", "8j", 0.2108, 0.3274, 0.6949], ["Si", "8j", 0.2176, 0.4154, 0.202], ["O", "4i", 0.1112, 0, 0.2165], ["O", "4i", 0.3414, 0, 0.7874], ["O", "8j", 0.1118, 0.0857, 0.7178], ["O", "8j", 0.1175, 0.1714, 0.224], ["O", "8j", 0.1347, 0.2496, 0.7126], ["O", "8j", 0.1502, 0.3628, 0.3947], ["O", "8j", 0.153, 0.3817, 0.9057]], "relaxed_in": "LDA", "starting_structure": "a measured one from the Crystallography Open Database", "before_relaxation": {"space_group": "C2/m", "cell": {"a": 9.836, "b": 18.045, "c": 5.275, "beta": 104.75}, "sites": [["Ca", "4g", 0, 0.278, 0], ["Mg", "2c", 0, 0, 0.5], ["Mg", "4g", 0, 0.0878, 0], ["Mg", "4h", 0, 0.1765, 0.5], ["H", "4i", 0.196, 0, 0.264], ["Si", "8j", 0.2116, 0.3289, 0.6953], ["Si", "8j", 0.2194, 0.4161, 0.2028], ["O", "4i", 0.1085, 0, 0.2155], ["O", "4i", 0.3377, 0, 0.7928], ["O", "8j", 0.1119, 0.0857, 0.718], ["O", "8j", 0.1187, 0.1709, 0.2244], ["O", "8j", 0.1351, 0.2519, 0.7069], ["O", "8j", 0.1534, 0.3656, 0.3995], ["O", "8j", 0.156, 0.3812, 0.9109]]}}, "values": {"volume_Å3_per_atom": 10.67, "density_g_per_cm3": 3.08, "formation_energy_eV_per_atom": -3.096, "band_gap_eV": 5.07, "least_direct_gap_eV": 5.07, "magnetic_order": "none"}, "measured": ["Measured at an unlisted temperature: a = 9.836 Å, b = 18.045 Å, c = 5.275 Å and β = 104.75° (Merli et al., American Mineralogist 85, 532, 2000; COD 9002334). The relaxed volume is 3.4% smaller. In the measured cell, the relaxed fractional coordinates put every atom but H within 0.07 Å of its measured place, and every H within 0.18 Å. A measured place of H is often rough, above all where it was found with X-rays, which hardly see H and put it too near the atom that it is bonded to."], "notes_on_the_results": {"notes": ["Relaxed Ca₂Mg₅Si₈O₂₂(OH)₂: space group C2/m, 41 atoms in the primitive cell, 10.67 Å³ per atom, 3.08 g/cm³", "Neighbours: Ca has 8 O at 2.29 to 2.68 Å. Mg1, Mg2 and Mg3 have 6 O at 1.99 to 2.09 Å [MgO₆ octahedron, angles 81 to 97°]. H has 1 O at 0.97 Å, and faces 1 O at 2.67 Å (O–H···O 117°). Si1 and Si2 have 4 O at 1.59 to 1.67 Å [SiO₄ tetrahedron, angles 103 to 118°]. O1 has 1 H at 0.97 Å and 3 Mg (1 at 2.05 and 2 at 2.06 Å). O2 has 2 Si at 1.62 Å (137° apart). O3 has 1 Si at 1.60 Å and 3 Mg (1 at 2.04, 1 at 2.05 and 1 at 2.09 Å). O4 has 1 Si at 1.61 Å, 2 Mg at 2.06 Å and 1 Ca at 2.35 Å. O5 has 1 Si at 1.59 Å, 1 Mg at 1.99 Å and 1 Ca at 2.29 Å. O6 and O7 have 2 Si at 1.63 to 1.67 Å (135 to 137° apart) and 1 Ca at 2.51 to 2.68 Å. The shortest Si–Si distance is 3.02 Å, Ca–Si 3.04 Å, Mg–Mg 3.04 Å, Mg–Si 3.17 Å and Ca–Mg 3.18 Å.", "Formation energy: −3.096 eV per atom, from fcc Ca (space group Fm-3m), hcp Mg (space group P6_3/mmc), H₂ molecules, Si (space group Fd-3m) and O₂ molecules.", "Magnetism: no moments survive from a start with parallel spins.", "Band gap (LDA): 5.07 eV, direct, at Γ. The valence bands are as high at the zone-boundary point k = (0, 1, 0), to within 0.01 eV. Here k is in the reciprocal axes of the conventional cell."]}, "run_times": {"this_calculation": ["The learned potential PET-MAD, first guess at the structure, which DFT may not use (41 atoms): 13 s on 4 vCPUs (AMD EPYC).", "LDA single point, 2 runs (41 atoms): 11 s (24 k-points, spin-polarised) and 20 s (105 k-points) on 16 vCPUs (Intel Xeon).", "LDA relaxation (41 atoms, 24 k-points, 6 steps): 11 s on 16 vCPUs (Intel Xeon).", "LDA single point with band energies, 2 runs (41 atoms, 24 k-points): 16 s (bands at 19 k-points) and 29 s (bands at 81 k-points) on 16 vCPUs (Intel Xeon).", "Together these used 24 vCPU-minutes."]}}